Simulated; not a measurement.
{"formula": "SrAg6Zn6", "space_group": "Immm", "property": "orbital make-up of the electronic states", "method": {"name": "r²SCAN, with Löwdin's projections of the states", "program": "our DFT code", "known_error": "In our tests on 61 crystals, our DFT code and VASP agreed within 0.05 eV on a centre and 1 point on a share nine times in ten, but another choice of orbitals often changes a share by 10 to 60% of itself, and typically moves a centre by 0.1 eV, or by 0.3 for an early metal's d and 0.7 for a metal's p."}, "notes": ["Our DFT code projects the states on free atoms' orbitals, made orthogonal by Löwdin's method, and our own script averages over energy, so counts and shares are approximate.", "A shell's centre is the mean energy of the middle 80% of its filled states, over all its element's atoms, and its marks are the means around their 10% and 90% points. Its count includes its share of the bonds, so a formally empty shell has one too.", "In our tests against measurement (in arXiv:1505.05245 and arXiv:2007.11150), r²SCAN put the d states of Zn and Cd 1.6 to 3.2 eV too high.", "Energies are from the Fermi level, and states are counted down to −12 eV, or −17 for Zn 3d. A shell may have gaps between its marks, so its centre is a mean and needn't be a level. Weight in a distant band can pull a mark far out, and the centre too.", "Densities of states are of both spins, and are converged to about 5%, except beside narrow peaks and in dips. Those at the Fermi level are averaged over about 0.1 eV, so beside a steep edge they take in its tail.", "The empty d shell of Sr is projected on for the shares, and not for the counts.", "The d shell of Sr is wide enough to take in part of the neighbours' states, so its weight at the Fermi level can be too high."], "caution": "Some of these results are doubtful; see the notes after them.", "values": {"filled_shells": {"Ag 4d": {"electrons_per_atom": 9.9, "centre_eV": -5.11, "lower_mark_eV": -6.3, "upper_mark_eV": -4.1}, "Zn 3d": {"electrons_per_atom": 10.0, "centre_eV": -7.69, "lower_mark_eV": -8.2, "upper_mark_eV": -7.1}}, "states_at_the_fermi_level_per_eV_per_atom": 0.32, "mean_states_per_eV_per_atom_in_ranges_from_the_fermi_level": {"−1.5 to 0 eV": 0.3, "−0.3 to 0 eV": 0.31, "0 to 0.3 eV": 0.32, "0 to 1.5 eV": 0.3}, "shares_at_the_fermi_level_percent": {"Sr 4d": 17, "Ag 4d": 6, "Zn 3d": 1, "the rest": 76}, "states_at_the_fermi_level_per_eV_per_atom_of_its_element": {"Sr 4d": 0.69, "Ag 4d": 0.041, "Zn 3d": 0.007}}, "structure": {"cell": {"a": 5.152, "b": 9.264, "c": 9.376}, "sites": [["Sr", "2a", 0, 0, 0], ["Ag", "4g", 0, 0.3512, 0], ["Ag", "4h", 0, 0.2903, 0.5], ["Ag", "4i", 0, 0, 0.3496], ["Zn", "4j", 0.5, 0, 0.2323], ["Zn", "8k", 0.25, 0.25, 0.25]], "relaxed_in": "r²SCAN", "starting_structure": "a calculated one from the Alexandria database"}, "ground_state": {"method": "r²SCAN", "program": "our DFT code", "energy_above_hull_meV_per_atom": 15, "magnetic_order": "none"}, "notes_on_the_results": {"notes": ["Within 1.5 eV of the Fermi level the density of states, per eV and atom and averaged over about 0.1 eV, is highest (0.35) at +1.20 eV. Within 1.5 eV of the Fermi level it is lowest (0.16) at the upper end of that range.", "The rest of the states lies in shells that aren't named, such as most elements' outer s, or in no orbital, as between the atoms. At the Fermi level it is so large that the named shells are a poor description. Most metals' empty p shells aren't projected on, so their neighbours' counts and shares take in part of that weight."]}, "run_times": {"this_property": ["Our DFT code, r²SCAN single point with density of states, 2 runs (13 atoms, 8×8×8 k-mesh, 15×15×15 k-mesh for the density of states): 69 to 85 s each on 16 vCPUs (AMD EPYC).", "Of these, the runs added for the analysis of the shells (methods run: r²SCAN) used 18 vCPU-minutes.", "Of these, the runs added for the analysis of the Fermi level (methods run: r²SCAN) used 23 vCPU-minutes.", "A calculation may also rest on runs that weren't added for it."]}}